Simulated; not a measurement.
{"formula": "Ca2Pd4GeAs3", "space_group": "P-4m2", "property": "relaxed structure and formation energy", "method": {"name": "r²SCAN", "program": "our DFT code", "known_error": "On compounds other than oxides and halides in our tests, it missed measured formation enthalpies by 0.06 eV per atom and volumes by 1.6% on average. Its competing phases and elements may have used any of our builds. Put on one zero, their energies agreed within 0.13 meV per atom in nine of ten, but about one magnetic run in fifty ended in another state."}, "notes": ["A learned potential took the relaxation's first steps, and DFT finished it. No distortion of lower symmetry was looked for, except any that an order of spins or orbitals brings, so the crystal may be unstable against one.", "The hull is built from a list of measured and predicted phases of these elements, in the same method. Most of those were relaxed by a learned potential and then loosely by DFT, which in a few left the potential's cell as it was.", "In our tests the cohesive energies of 22 transition metals missed by 0.4 eV per atom on average, and a compound carries its elements' errors in proportion.", "The states at the Fermi level are averaged over about 0.1 eV.", "A label such as Pd1 counts that element's sites, in the structure's order.", "Our list of phases has no other structure of this formula, so none was compared."], "values": {"formation_energy_eV_per_atom": -0.764, "energy_above_hull_meV_per_atom": 61, "cohesive_energy_eV_per_atom": 4.07, "band_gap_eV": 0.0, "states_at_fermi_level_per_eV_per_atom": 0.49, "unenhanced_sommerfeld_coefficient_mJ_per_K2_per_mol_of_atoms": 1.16, "density_g_per_cm3": 7.04, "volume_Å3_per_atom": 18.94, "magnetic_order": "none", "dimensions_of_bonding": 3, "is_polar": false, "nearest_neighbours_Å": {"Pd–As": 2.44, "Pd–Ge": 2.53, "Ca–As": 3.22}, "neighbours": {"Ca": "6 As (4 at 3.22 and 2 at 3.42 Å), 8 Pd (4 at 3.28 and 4 at 3.31 Å) and 2 Ge at 3.42 Å [CaAs₆ trigonal prism; 1 more As at 3.94 Å]", "Pd1 and Pd2": "4 As at 2.55 Å, 4 Pd at 3.01 Å and 4 Ca at 3.31 Å [PdAs₄ tetrahedron]", "Pd3": "3 As (1 at 2.44 and 2 at 2.53 Å) and 2 Ge at 2.53 Å [PdAs₃, flat, with angles of 115 and 123°]", "Ge": "4 Pd at 2.53 Å, 4 As at 3.01 Å and 4 Ca at 3.42 Å", "As1": "4 Pd at 2.53 Å, 4 Ge at 3.01 Å and 4 Ca at 3.42 Å", "As2": "5 Pd (1 at 2.44 and 4 at 2.55 Å) and 4 Ca at 3.22 Å"}, "lowest_mixture_of_other_formulas": [{"formula": "Ca3Pd4As4", "space_group": "Pmmm", "share_of_atoms": 0.619, "formation_energy_eV_per_atom": -0.964, "structure_is_by_analogy": true}, {"formula": "Pd2Ge", "space_group": "P-62m", "share_of_atoms": 0.237, "formation_energy_eV_per_atom": -0.522, "structure_is_from": "the Materials Project"}, {"formula": "Ca3Ge2As4", "space_group": "P2_1/c", "share_of_atoms": 0.094, "formation_energy_eV_per_atom": -0.933, "structure_is_from": "the Materials Project"}, {"formula": "PdAs2", "space_group": "Pa-3", "share_of_atoms": 0.05, "formation_energy_eV_per_atom": -0.345, "structure_is_from": "the Materials Project"}], "energy_above_that_mixture_meV_per_atom": 61}, "structure": {"cell": {"a": 4.263, "c": 10.424}, "sites": [["Ca", "2g", 0, 0.5, 0.2435], ["Pd", "1a", 0, 0, 0], ["Pd", "1b", 0.5, 0.5, 0], ["Pd", "2g", 0, 0.5, 0.6314], ["Ge", "1c", 0.5, 0.5, 0.5], ["As", "1d", 0, 0, 0.5], ["As", "2g", 0, 0.5, 0.8651]], "relaxed_in": "r²SCAN", "before_relaxation": {"source": "a calculated one from the Alexandria database", "space_group": "P-4m2", "cell": {"a": 4.309, "c": 10.456}, "sites": [["Ca", "2g", 0, 0.5, 0.2434], ["Pd", "1a", 0, 0, 0], ["Pd", "1b", 0.5, 0.5, 0], ["Pd", "2g", 0, 0.5, 0.6321], ["Ge", "1c", 0.5, 0.5, 0.5], ["As", "1d", 0, 0, 0.5], ["As", "2g", 0, 0.5, 0.8667]]}}, "repeats": [{"of": "relaxation and ground state", "report": ["VASP relaxed Ca₂Pd₄GeAs₃ again in r²SCAN, from our DFT code's structure but with its own starting spins, with VASP's own PAW files and energies of the elements. Our DFT code's values are in brackets.", "It has space group P-4m2, with a = 4.261 Å (4.263 Å), c = 10.424 Å (10.424 Å), and no atom shifted by more than 0.004 Å within the cell.", "Formation energy: −0.771 eV per atom (−0.764).", "Volume: 18.93 Å³ per atom (18.94).", "Gap: 0.00 eV (0.00)."], "run_times": {"this_calculation": ["The learned potential PET-OMat, finite-difference Hessian to precondition DFT's relaxation, 2 runs (10 atoms): 13 to 15 s each on 4 vCPUs (AMD EPYC)."]}}], "notes_on_the_results": {"notes": ["Through its 6 As, Ca shares faces with 2 Ca, edges with 2 Ca, 9 Pd and 2 Ge, and corners with 8 Ca (Ca–As–Ca 128 to 139°), 10 Pd and 4 Ge. Through their 4 As, Pd1 and Pd2 each share edges with 4 Ca and 4 Pd, and corners with 8 Ca and 8 Pd (Pd–As–Pd 113 to 123°). Through its 3 As, Pd3 shares edges with 5 Ca and 2 Ge, and corners with 2 Ca, 10 Pd (Pd–As–Pd 107 to 123°) and 4 Ge. Through its 4 As, Ge shares edges with 4 Ca, 4 Pd and 4 Ge, and corners with 8 Ca, 8 Pd and 4 Ge (Ge–As–Ge 180°).", "The formation energy is relative to fcc Ca, fcc Pd (ferromagnetic in r²SCAN, unlike the real metal; the moments lower that metal by about 10 meV per Pd atom), diamond Ge and black As (not its usual form).", "No lower state came from starting with parallel or opposed spins."]}, "run_times": {"relaxation_and_ground_state": ["The learned potential PET-MAD, first guess at the structure, which DFT may not use (10 atoms): 16 s on 4 vCPUs (AMD EPYC).", "Our DFT code, r²SCAN single point, 9 runs (10 atoms): from 13 s (196 k-points, light settings) to 34 s (486 k-points) on 4 vCPUs (AMD EPYC), summing to 3.2 min.", "Our DFT code, r²SCAN single point, 3 runs (20 atoms, spin-polarised, light settings): from 21 s (98 k-points) to 36 s (128 k-points) on 16 vCPUs (AMD EPYC), summing to 80 s.", "Our DFT code, r²SCAN relaxation (10 atoms, 196 k-points, 5 steps): 36 s on 4 vCPUs (AMD EPYC).", "Our DFT code, r²SCAN single point with band energies (10 atoms, 256 k-points, bands at 126 k-points): 17 s on 16 vCPUs (AMD EPYC).", "Together these used 42 vCPU-minutes."]}}